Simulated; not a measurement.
{"formula": "Cd2PdO4", "space_group": "Pbam", "property": "band gap", "method": {"name": "HSE06, without phonons or spin–orbit coupling, but for the values that name the coupling", "program": "dft", "known_error": "We have no test on such crystals, and in our tests on nine compounds of Pd, Pt or Ir without moments, none an oxide, fluoride or chloride, HSE06 missed the measured gap by 0.3 eV on average, either way."}, "notes": ["Coordinates of k are in the reciprocal axes of the conventional cell."], "structure": {"cell": {"a": 5.56, "b": 9.743, "c": 3.12}, "sites": [["Cd", "4g", 0.0624, 0.3224, 0], ["Pd", "2b", 0, 0, 0.5], ["O", "4g", 0.224, 0.039, 0], ["O", "4h", 0.1345, 0.8093, 0.5]], "relaxed_in": "r²SCAN", "starting_structure": "a calculated one, made by putting other elements into a structure from the Materials Project or the Crystallography Open Database and relaxing it with the learned potential PET-OMat"}, "values": {"band_gap_eV": 2.01, "gap_type": "indirect", "valence_top_at": "zone-boundary point k = (0, 0, 0.5)", "conduction_bottom_at": "Γ", "least_direct_gap_eV": 2.11, "least_direct_gap_at": "Γ", "band_gap_with_spin_orbit_eV": 2.02}, "ground_state": {"method": "r²SCAN", "program": "dft", "energy_above_hull_meV_per_atom": 0, "band_gap_eV": 0.95, "magnetic_order": "none"}, "notes_on_the_results": {"notes": ["The gap with spin–orbit coupling is HSE06's, plus the 0.01 eV that the coupling adds to the gap in r²SCAN on this structure."]}, "run_times": {"this_property": ["HSE06 single point with band energies (14 atoms, 135 k-points, bands at 6 k-points): 29 s on 16 vCPUs (AMD EPYC).", "r²SCAN+SOC single point with band energies (14 atoms, 135 k-points, with a search for the band edges over many further k-points): 17 s on 16 vCPUs (AMD EPYC).", "Together these used 12 vCPU-minutes.", "Of these, the runs added for a study of the band edges with spin–orbit coupling (methods run: r²SCAN+SOC) used 4.5 vCPU-minutes.", "A calculation may also rest on runs that weren't added for it."]}}